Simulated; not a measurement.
{"formula": "Nb2CuAs", "space_group": "P2_1/m", "property": "optical response and colour of a metal", "method": {"name": "r²SCAN", "program": "dft", "known_error": "In our tests on 21 metals, its reflectance near 633 nm missed the measured one by 4 percentage points in the median, but by 19 to 28 in copper, TiN and AuAl₂, and in an earlier test by 38 in VN."}, "notes": ["The spectrum is that of independent particles, without local fields or spin–orbit coupling. The free electrons' damping isn't calculated, but taken as 0.1 eV. The transitions between bands are smeared by 0.1 eV, and their lifetimes, which would smooth peaks and dips, are left out.", "A reflectance is a flat surface's at normal incidence, and the colour is that of its mirror reflection in daylight. They and ε are means over polarisations. The film is free-standing and has that mean ε, and the sunlight is AM1.5G. The sphere is far smaller than the wavelength, and a value for a range is a mean over photon energy.", "r²SCAN puts the filled d bands of Cu too high, so any transitions from them begin too low, in a true metal by some tenths of an eV.", "The lowest plasmon is taken as the first energy at which ε₁ rises through zero with an ε₂ under 2, or under 5 if that zero is sharp. The strongest peak of energy loss can lie far higher. Over 8 eV ε₁ often grazes zero, so the plasmon can be many eV wide, and another zero could have counted. Its energy hasn't been tested against measurement."], "values": {"unscreened_plasma_energy_of_free_electrons_eV": 2.35, "least_unscreened_plasma_energy_over_polarisations_eV": 2.07, "polarisation_of_plasmon_and_onset": "in the direction in which the crystal conducts best", "lowest_plasmon_eV": 19.59, "interband_onset_eV": null, "reflectance_percent": {"450 nm": 50, "550 nm": 51, "633 nm": 53, "650 nm": 54}, "permittivity_at_633_nm": {"ε1": 4.6, "ε2": 23}, "interband_ε2": {"0.5 eV": 78, "0.75 eV": 52, "1 eV": 36, "1.25 eV": 29, "1.5 eV": 27, "2 eV": 23, "3 eV": 17, "5 eV": 12}, "colour_CIELAB": {"L*": 77, "a*": 1, "b*": 2, "C*": 2}, "sunlight_absorbed_by_an_opaque_piece_percent": 44, "daylight_through_a_10_nm_film_percent": 21, "width_of_hyperbolic_range_eV": 0.0, "absorption_of_a_small_sphere_in_water_um2_per_um3": {"400 to 700 nm": 12, "700 to 1350 nm": 4.5}, "mean_interband_ε2_from_800_to_2500_nm": 41}, "structure": {"cell": {"a": 5.171, "b": 3.658, "c": 7.023, "beta": 109.34}, "sites": [["Nb", "2e", 0.1855, 0.25, 0.4236], ["Nb", "2e", 0.1871, 0.25, 0.9235], ["Cu", "2e", 0.6559, 0.25, 0.7875], ["As", "2e", 0.6433, 0.25, 0.2844]], "relaxed_in": "r²SCAN", "starting_structure": "a calculated one from the Alexandria database"}, "ground_state": {"method": "r²SCAN", "program": "dft", "energy_above_hull_meV_per_atom": 78, "magnetic_order": "none"}, "notes_on_the_results": {"notes": ["The free electrons' plasma energy is 2.35 eV (2.5 perpendicular to the bc plane, 2.4 along b and 2.1 along c). The plasmon is given for light polarised in the direction in which the crystal conducts best. That polarisation's ε₁ first rises through zero at 0.32 eV, but with an ε₂ of 107 that is too damped to count as a plasmon. The lowest zero that is sharp, or has little loss, is the plasmon at 19.59 eV.", "For light polarised in the direction in which the crystal conducts best, the ε₂ of the transitions between bands is already over 1 at 0.3 eV, the lowest energy that is looked at, so no onset is given. A clear window, in which it stays under 1 just above the plasmon, is looked for only where the plasmon lies under 5 eV.", "At 633 nm, depending on the polarisation, the reflectance runs from 52 to 55%, a contrast of 2 points by the unrounded values.", "The absorption of a small sphere of it in water has no strong, clear peak between 0.5 and 5 eV, but rises to 41 μm² per μm³ by 5 eV. The sphere's plasmon needs ε₁ near −3.5 and a small ε₂.", "From 5.91 eV to 6.52 eV, ε₁ is negative for one polarisation and positive for another, and that is the widest of several such stretches. But to count as hyperbolic it has to be larger in size than ε₂ in both, and no such range is 0.05 eV wide. Within that stretch it comes nearest at 6.08 eV, where ε is −2.4 + 9.6i along b and 0.47 + 9.3i at 38° from a."]}, "run_times": {"this_property": ["r²SCAN single point with independent-particle optics (8 atoms, 490 k-points, 245-point k-mesh for the optics, 120 bands, k·p interpolation between the k-points): 1.8 min on 4 vCPUs (AMD EPYC)."]}}